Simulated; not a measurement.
{"series": "Cu(hfac)(cod)* → Cu(CF3C(O)CC(CF3)O)(cod)* + H* (cod is 1,5-cyclooctadiene, C8H12) (hfac is hexafluoroacetylacetonate, C5HO2F6), on the clean faces of conductors", "what_changes": "the face", "about": "These values are gathered from the members' own records, and the series may have further members that aren't given here. A pair of members is compared in the methods that have both. The methods disagree on it if two put it in opposite orders, each by more than any stated margin, and it's otherwise too close to tell if one is within that margin. Signs are counted likewise. A percentage is null where the mean size is within the margin. Agreement between methods doesn't show that they're right.", "quantities": [{"quantity": "the reaction's energy, in eV", "methods_and_checks": ["Plane-wave PAW DFT. rev-vdW-DF2 made the structures and vibrations, from starts that learned potentials proposed, and r²SCAN+rVV10, optB88-vdW and RPBE are single points on those structures. optB88-vdW is close kin to rev-vdW-DF2, so their agreement shows little, and RPBE has no dispersion, so it binds large fragments too weakly. A star marks what is adsorbed. Each fragment is alone in its cell on a clean face, where a film that grows is crowded and rough. Energies are electronic, with no zero-point energy unless they say so. Against 9 binding energies of H, O and small molecules on Ru, Rh and Ir, derived from measurements, the mean absolute error was 0.33 eV (29% of the mean size) in rev-vdW-DF2, 0.49 (43%) in r²SCAN+rVV10, 0.33 (29%) in optB88-vdW and 0.29 (25%) in RPBE. In rev-vdW-DF2, all of them were too strong. RPBE's error is mostly that of NH₃ and two alkanes, which it binds too weakly or not at all. In rev-vdW-DF2, 7 differences between them of over 0.2 eV (0.61 on average) were 25% off, and 100% had the right sign. So rev-vdW-DF2 missed our pass mark (0.2 eV and 25%, with differences under 50% off and 85% right in sign). Trends between faces are barely tested. No measured case had a halogen, a precursor or a large ligand, or was on Mo or a compound. In all 26 whole reactions that were checked against tabulated enthalpies (of metal halides, carbonyls and RuO₄), all four methods put the way from the gaseous precursor to the film too far uphill, by a mean 1.6 to 1.9 eV a molecule (47% to 57% of the mean size). Their spread doesn't show this error, and how it's shared among the steps is unknown."], "members": [{"member": "Cu(111)", "note": "Cu(hfac)(cod)* is taken as it lands from the gas, with no full bond from its Cu to the slab. A form with one may be much lower, and may be the one in which it lands on another face.", "rev-vdW-DF2": 0.31, "r²SCAN+rVV10": -0.02, "optB88-vdW": 0.43, "RPBE": 1.01}, {"member": "η₂-CuAl(001)", "note": "Cu(hfac)(cod)* is taken as it lands from the gas, with no full bond from its Cu to the slab. A form with one may be much lower, and may be the one in which it lands on another face. ", "rev-vdW-DF2": 0.8, "r²SCAN+rVV10": 0.95, "optB88-vdW": 0.78, "RPBE": 0.67}, {"member": "θ-CuAl₂(001)", "rev-vdW-DF2": 0.18, "r²SCAN+rVV10": -0.01, "optB88-vdW": 0.14, "RPBE": 0.63}, {"member": "θ-CuAl₂(101)", "rev-vdW-DF2": 0.87, "r²SCAN+rVV10": 0.85, "optB88-vdW": 0.95, "RPBE": 0.7}], "agreement": {"margin": 0.05, "all methods but RPBE": {"on_each_member's_sign": {"disagree": 0}, "on_each_pair's_order": {"agree": 4, "disagree": 1, "too_close_to_tell": 1}}, "all methods": {"on_each_member's_sign": {"disagree": 0}, "on_each_pair's_order": {"agree": 1, "disagree": 3}}, "r²SCAN+rVV10 against rev-vdW-DF2": {"on_each_member's_sign": {"disagree": 0}, "on_each_pair's_order": {"agree": 4, "disagree": 1, "too_close_to_tell": 1}, "mean_difference": -0.0975, "mean_absolute_difference_as_percent_of_the_mean_size": 31.9, "mean_absolute_difference_in_changes_between_members_as_percent_of_their_mean_size": 62.9}, "optB88-vdW against rev-vdW-DF2": {"on_each_member's_sign": {"agree": 4, "disagree": 0}, "on_each_pair's_order": {"agree": 6, "disagree": 0}, "mean_difference": 0.035, "mean_absolute_difference_as_percent_of_the_mean_size": 12.0, "mean_absolute_difference_in_changes_between_members_as_percent_of_their_mean_size": 22.7}, "RPBE against rev-vdW-DF2": {"on_each_member's_sign": {"agree": 4, "disagree": 0}, "mean_difference": 0.212, "mean_absolute_difference_as_percent_of_the_mean_size": 67.1, "mean_absolute_difference_in_changes_between_members_as_percent_of_their_mean_size": 124.6}}}, {"quantity": "the barrier, as the rise from the reactants to the highest of them, the top and the products, in eV", "methods_and_checks": ["Plane-wave PAW DFT. rev-vdW-DF2 made the structures and vibrations, from starts that learned potentials proposed, and r²SCAN+rVV10, optB88-vdW and RPBE are single points on those structures. optB88-vdW is close kin to rev-vdW-DF2, so their agreement shows little, and RPBE has no dispersion, so it binds large fragments too weakly. A star marks what is adsorbed. Each fragment is alone in its cell on a clean face, where a film that grows is crowded and rough. Energies are electronic, with no zero-point energy unless they say so. Against 15 barriers of small molecules on Ru, Rh, Ir and NiAl, derived from measurements (three are those of functionals that match molecular beams, one of them RPBE), the mean absolute error was 0.41 eV (46% of the mean size) in rev-vdW-DF2, 0.50 (55%) in r²SCAN+rVV10, 0.35 (39%) in optB88-vdW and 0.16 (18%) in RPBE. On average rev-vdW-DF2 put the 7 from the gas 0.56 eV (77%) too low, the 5 splittings on the surface 0.29 eV (31%) too low and the 3 recombinations 0.28 eV (22%) too high. In rev-vdW-DF2, 29 differences between them of over 0.2 eV (0.87 on average) were 58% off, and 86% had the right sign. So rev-vdW-DF2 missed our pass mark (0.2 eV and 25%, with differences under 50% off and 85% right in sign). RPBE met it. Trends between faces are barely tested. No measured case had a halogen, a precursor or a large ligand, or was on Mo or a silicide. In all 26 whole reactions that were checked against tabulated enthalpies (of metal halides, carbonyls and RuO₄), all four methods put the way from the gaseous precursor to the film too far uphill, by a mean 1.6 to 1.9 eV a molecule (47% to 57% of the mean size). Their spread doesn't show this error, and how it's shared among the steps is unknown."], "members": [{"member": "Cu(111)", "note": "On the lowest proposed path DFT couldn't converge this step's saddle, so the barrier is only an estimate, which may be too high or too low. Cu(hfac)(cod)* is taken as it lands from the gas, with no full bond from its Cu to the slab. A form with one may be much lower, and may be the one in which it lands on another face.", "r²SCAN+rVV10": 0.88, "optB88-vdW": 1.31, "RPBE": 2.05}, {"member": "η₂-CuAl(001)", "note": "Cu(hfac)(cod)* is taken as it lands from the gas, with no full bond from its Cu to the slab. A form with one may be much lower, and may be the one in which it lands on another face. On PET-MAD the molecule broke as it landed in 25 of 112 tries, so it probably also has a faster way to split than this one.", "rev-vdW-DF2": 2.42, "r²SCAN+rVV10": 2.48, "optB88-vdW": 2.53, "RPBE": 2.79}, {"member": "θ-CuAl₂(001)", "note": "On PET-MAD the molecule broke as it landed in 19 of 112 tries, so it probably also has a faster way to split than this one.", "r²SCAN+rVV10": 2.09, "optB88-vdW": 2.05, "RPBE": 1.99}, {"member": "θ-CuAl₂(101)", "note": "The top moves an atom of the slab by 1.06 Å, so it doesn't simply lie on the face as that was cut. On PET-MAD the molecule broke as it landed in 14 of 112 tries, so it probably also has a faster way to split than this one.", "rev-vdW-DF2": 2.06, "r²SCAN+rVV10": 2.24, "optB88-vdW": 2.14, "RPBE": 1.76}]}]}